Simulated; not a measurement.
{"formula": "LaPd4Au", "space_group": "F-43m", "property": "Mössbauer parameters", "of": {"nucleus": "197Au"}, "method": {"name": "r²SCAN", "program": "dft", "known_error": "In our tests on ten salts, and no alloy, its splittings missed the measured ones by 0.4 mm/s on average, and by as much where they were small."}, "notes": ["The parameters are for atoms at rest. They are calculated with harder PAW data than usual. Velocities are for the γ ray of 77.3 keV.", "The line was fitted to shifts from −1.47 to +2.45 mm/s, so one outside that range may be further off.", "The values leave out spin–orbit coupling."], "values": {"sites": {"Au": {"isomer_shift_mm_per_s": null, "quadrupole_splitting_mm_per_s": 0}}}, "structure": {"cell": {"a": 7.601}, "sites": [["La", "4a", 0, 0, 0], ["Pd", "16e", 0.6244, 0.6244, 0.6244], ["Au", "4c", 0.25, 0.25, 0.25]], "relaxed_in": "r²SCAN", "starting_structure": "a calculated one from the Open Quantum Materials Database"}, "ground_state": {"method": "r²SCAN", "program": "dft", "energy_above_hull_meV_per_atom": 28, "magnetic_order": "none"}, "notes_on_the_results": {"notes": ["At Au the isomer shift comes out as +2.67 mm/s.", "By Löwdin's projections, Au's d orbitals hold 9.72 electrons. These counts move charge from anions to cations, so they compare only between sites with like neighbours, and to about 0.03 electron.", "The isomer shift is against a source in Pt, from the density at the nucleus by a straight line that is fitted to the measured shifts of 12 sites. It misses those by nearly a fifth of their range, so the shift isn't given as a value.", "The remaining notes are on the crystal's structure and ground state.", "The crystal lies 28 meV per atom above another structure of this formula, one built by analogy with a form of LaNi₄Pt, in space group Cmmm."]}, "run_times": {"this_property": ["r²SCAN single point with electric field gradients, 2 runs (6 atoms, 800 eV cutoff): 93 s (12×12×12 k-mesh) and 2.5 min (15×15×15 k-mesh) on 4 vCPUs (Intel Xeon).", "r²SCAN single point (6 atoms, 9×9×9 k-mesh): 18 s on 4 vCPUs (Intel Xeon).", "Together these used 18 vCPU-minutes."]}}